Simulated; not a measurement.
{"formula": "CaEuFeNbO6", "space_group": "F-43m", "property": "magnetic ordering temperature, exchange couplings and magnons", "method": {"name": "r²SCAN+U (U = 5.4 eV on Eu and 2.5 eV on Fe) linear response, with a classical Monte Carlo", "program": "The DFT code and UppASD 6.0.2", "known_error": "For each of ten metals of 3d elements in our tests, it gave too high an ordering temperature, by a factor of up to two, and for SrFeO₃ by four."}, "notes": ["These values belong to the calculated collinear order, which may well not be the real one, and another order would have others.", "The spins are turned slightly, with all the electrons free to relax, and the energy is mapped on E = −Σ J e·e over pairs of unit vectors, so a positive J favours parallel spins.", "The response is on a k-mesh of 216 points, with 112 empty bands and a smearing of 0.05 eV.", "The model leaves out anisotropy, which can hold a collinear order against a small gain.", "The Curie–Weiss temperature is much rougher than an ordering temperature, and can have the wrong sign where couplings compete.", "A coupling's neighbours are the number of such pairs that an atom of its first site has, on average.", "The remaining notes are on the crystal's structure and ground state.", "r²SCAN can make the volume of a compound of divalent Eu 5% too small.", "r²SCAN+U can choose the wrong magnetic order, or give one to a crystal that really has none."], "caution": "Some of these results are doubtful; see the notes after them.", "values": {"curie_temperature_K": null, "mean_field_temperature_K": null, "curie_weiss_temperature_K": -101, "model_keeps_the_order": false, "magnon_bandwidth_meV": null, "mean_spins_with_what_they_induce_μB": {"Eu": 6.98, "Fe": 4.96}, "chief_couplings": [{"pair": "Eu–Fe", "distance_Å": 3.42, "neighbours": 4, "spins": "opposed", "J_meV": -3.9}, {"pair": "Eu–Fe", "distance_Å": 6.55, "neighbours": 12, "spins": "opposed", "J_meV": -0.1}, {"pair": "Eu–Eu", "distance_Å": 5.59, "neighbours": 12, "spins": "parallel", "J_meV": 0.1}, {"pair": "Fe–Fe", "distance_Å": 5.59, "neighbours": 12, "spins": "parallel", "J_meV": -0.91}, {"pair": "Fe–Fe", "distance_Å": 7.9, "neighbours": 6, "spins": "parallel", "J_meV": -3.77}]}, "structure": {"cell": {"a": 7.903}, "sites": [["Ca", "4a", 0, 0, 0], ["Eu", "4b", 0.5, 0.5, 0.5], ["Fe", "4c", 0.25, 0.25, 0.25], ["Nb", "4d", 0.75, 0.75, 0.75], ["O", "24g", 0.5012, 0.25, 0.25]], "relaxed_in": "r²SCAN+U (U = 2.5 eV on Fe)", "starting_structure": "a calculated one from the Alexandria database"}, "ground_state": {"method": "r²SCAN+U", "program": "dft", "energy_above_hull_meV_per_atom": 89, "magnetic_order": "ferrimagnetic"}, "notes_on_the_results": {"notes": ["In this calculation it is an insulator. The moment on O (0.11 μB) counts as induced, and not as a spin.", "All of one atom's couplings add up to: Eu +18.2, Fe −15.7 meV. In such a sum each counts as positive where it favours this order. The model fades them out between 7 and 14 Å, and each sum is of the faded ones, though the chief couplings are given whole. In the model, parallel spins lie 17 meV per spin above this order, with the structure held.", "Cooled in UppASD, the model ends in another collinear order, 8.4 meV per spin below this order. That gain is 93.3% of the cooled state's energy. In that state the Eu–Fe pairs at 3.42 Å that are opposed in this order have a mean cosine of −0.50, and the Fe–Fe pairs at 7.90 Å that are parallel in this order have a mean cosine of −1.00.", "In a classical Monte Carlo (UppASD) the cooled state orders at 61 K, against 93 K in mean field. Since that state isn't the collinear order that was calculated, neither of its temperatures is given as a value. Couplings from small turns may not hold so far from the calculated order, so they suggest only that turning some spins would lower it. In a ferrimagnet the Curie–Weiss temperature describes only the susceptibility far above the transition, and says little about the transition itself.", "In our tests this response put near neighbours' couplings up to about 4 meV too far in favour of the order that it started from. With couplings as weak as these, that can decide whether the order is stable, and raise its temperature and its magnons' energies and speeds.", "The remaining notes are on the crystal's structure and ground state.", "r²SCAN puts europium's filled 4f states too high, which often closes a gap, and then makes its magnetic order unreliable. In that functional the crystal's electrons nearly fill whole bands, so the real one may well be a semiconductor."]}, "run_times": {"this_property": ["r²SCAN+U single point (10 atoms, 5×5×5 k-mesh, spin-polarised, light settings): 19 s on 4 vCPUs (Intel Xeon).", "r²SCAN+U single point with exchange couplings (10 atoms, 6×6×6 k-mesh, spin-polarised): 1.9 min on 16 vCPUs (Intel Xeon).", "UppASD, classical Heisenberg Monte Carlo temperature scan with the model's ground state (2 spins and 166 couplings per cell, supercells of some thousands of spins): 46 s on 16 vCPUs (AMD EPYC).", "Together these used 44 vCPU-minutes."]}}